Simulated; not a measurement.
{"formula": "Y2(CN2)3", "space_group": "C2/m", "property": "core-level shift in X-ray photoemission", "of": {"line": "Y 3d", "reference": "yttrium, in space group 194"}, "method": {"name": "r²SCAN without spin–orbit coupling, with a core electron taken out of one atom in a supercell of 66 atoms, and the valence electrons relaxed (ΔSCF). Our own script subtracts the reference crystal's result", "program": "VASP 6.6.1, with our DFT code and pydefect 0.10.1 for a charged supercell's images", "known_error": "In our tests on 31 lines of mostly covalent crystals with a gap and no oxygen or halogen, it missed the measured shifts by 0.3 eV on average, usually too high, and by about 0.9 in diamond, AlN and ZnS, while in ionic oxides most shifts were about 1 eV too high."}, "notes": ["The hole leaves the supercell charged. The screening part includes a correction of +0.54 eV for its periodic images, with the electrons' permittivity of 3.2 to 6.1 that our DFT code gives in r²SCAN.", "Counted from the valence band's top, as the known error's measurements of such crystals are too, a shift tells as much of that top as of the atom's charge. Counted from the Fermi level, as most spectra are, the line would lie higher by up to that top's real distance from the conduction band. The top is r²SCAN's, whose error differs between kinds of state, so a small shift between two crystals with unlike tops may be the functional's.", "A positive shift is a higher binding energy than the reference's. The initial-state part is from the level's depth in the ground state, and the screening part is positive where the hole is screened less well than in the reference. Satellites, vibrations and surfaces are left out.", "The level's depth is from the crystal's own cell, and the screening part from two runs of the supercell with the same settings, with the hole and without. There the hole's atom is a species of its own, and the others may have softer PAW files.", "The reference was calculated at its measured structure.", "The remaining notes are on the crystal's structure and ground state.", "The gap in r²SCAN is typically 20 to 30% too narrow, by our tests."], "structure": {"cell": {"a": 14.299, "b": 3.779, "c": 5.219, "beta": 95.94}, "sites": [["Y", "4i", 0.1342, 0, 0.5704], ["C", "2a", 0, 0, 0], ["C", "4i", 0.3284, 0, 0.9057], ["N", "4i", 0.0119, 0, 0.2354], ["N", "4i", 0.31, 0, 0.6682], ["N", "4i", 0.3434, 0, 0.1376]], "relaxed_in": "r²SCAN", "starting_structure": "a calculated one from the Materials Cloud three-dimensional crystals database, as copied in the data set Massive Atomic Diversity"}, "values": {"binding_energy_from_the_valence_band_top_eV": 156.53, "binding_energy_shift_eV": 0.73, "initial_state_part_eV": -1.37, "screening_part_eV": 2.1, "counted_from": "the valence band's top", "reference_counted_from": "the Fermi level"}, "ground_state": {"method": "r²SCAN", "program": "our DFT code", "energy_above_hull_meV_per_atom": 0, "magnetic_order": "none"}, "run_times": {"this_property": ["Our DFT code, r²SCAN DFPT permittivity and Born charges with their ground state (11 atoms, 144 k-points, 576-point k-mesh for the field's response in a reduced basis): 84 s on 16 vCPUs (AMD EPYC).", "pydefect, image-charge correction: 2 s on 4 vCPUs (AMD EPYC).", "Its runs, timed or not, include those on its reference."]}}